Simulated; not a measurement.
{"formula": "NbBr5", "space_group": "P-1", "property": "relaxed structure and ground state", "method": {"name": "r²SCAN", "program": "ABINIT 10.8.3", "in_general": "The crystal is relaxed with density functional theory in ABINIT, a plane-wave PAW code, using r²SCAN, a meta-GGA functional, with spin. DFT starts from a learned potential's guess (PET-MAD or PET-OMat) where that lies near the starting structure, and from the starting structure too where the guess goes far. A few collinear magnetic orders are tried wherever a moment survives, and the relaxation keeps the starting symmetry unless such an order lowers it. All this is at 0 K, for perfectly ordered crystals, without zero-point energy, spin–orbit coupling, a Hubbard U or long-range dispersion forces. ABINIT's PAW files are the JTH set, which was made with PBE."}, "structure": {"cell": {"a": 6.71, "b": 7.284, "c": 9.844, "alpha": 109.19, "beta": 90.94, "gamma": 116.12}, "sites": [["Nb", "2i", 0.1044, 0.2188, 0.2209], ["Br", "2i", 0.075, 0.8178, 0.5706], ["Br", "2i", 0.1195, 0.6243, 0.8523], ["Br", "2i", 0.2379, 0.1811, 0.9564], ["Br", "2i", 0.3023, 0.0097, 0.2463], ["Br", "2i", 0.4417, 0.5731, 0.3294]], "relaxed_in": "r²SCAN", "starting_structure": "a measured one from the Crystallography Open Database", "before_relaxation": {"space_group": "P-1", "cell": {"a": 6.461, "b": 7.031, "c": 9.584, "alpha": 108.84, "beta": 90.89, "gamma": 116.16}, "sites": [["Nb", "2i", 0.1066, 0.2225, 0.2237], ["Br", "2i", 0.0778, 0.815, 0.5637], ["Br", "2i", 0.1233, 0.6183, 0.8526], ["Br", "2i", 0.2479, 0.1873, 0.9552], ["Br", "2i", 0.3074, 0.0057, 0.2482], ["Br", "2i", 0.4542, 0.5844, 0.3336]]}}, "values": {"volume_Å3_per_atom": 33.38, "density_g_per_cm3": 4.08, "formation_energy_eV_per_atom": -1.036, "band_gap_eV": 1.85, "least_direct_gap_eV": 1.9, "magnetic_order": "none"}, "measured": ["Measured at 215 K: a = 6.461 Å, b = 7.031 Å, c = 9.584 Å, α = 108.84°, β = 90.89° and γ = 116.16° (Tragl and Meyer, Zeitschrift für Kristallographie - New Crystal Structures 222, 161, 2007; COD 8102968). The relaxed volume is 10.2% larger. In the measured cell, the relaxed fractional coordinates put every atom within 0.09 Å of its measured place."], "notes_on_the_results": {"notes": ["Relaxed NbBr₅: space group P-1, 12 atoms in the primitive cell, 33.38 Å³ per atom, 4.08 g/cm³", "Neighbours: Nb has 6 Br at 2.43 to 2.73 Å [NbBr₆ octahedron, uneven bonds, angles 79 to 103°]. Br1 has 1 Nb at 2.43 Å. Br2 has 1 Nb at 2.47 Å. Br3 has 2 Nb at 2.73 Å (101° apart). Br4 has 1 Nb at 2.48 Å. Br5 has 1 Nb at 2.43 Å.", "The strongest bonds, judged by their lengths, form separate Nb₂Br₁₀ groups, and the shortest contact between those is Br–Br at 3.84 Å.", "Formation energy: −1.036 eV per atom, from bcc Nb (space group Im-3m) and solid Br₂ (space group Cmce).", "Magnetism: no moments survive from a start with parallel spins.", "Band gap (r²SCAN): 1.85 eV, indirect, from a point near k = (0.17, −0.22, 0.13) to a point near k = (0.29, 0.19, −0.34). The least direct gap is 1.90 eV, at a point near k = (0.21, −0.27, 0.16). Here k is in the reciprocal axes of the conventional cell."]}, "run_times": {"this_calculation": ["ABINIT, r²SCAN single point (12 atoms, 18 k-points, spin-polarised, light settings): 4.2 min on 16 vCPUs (AMD EPYC).", "The learned potential PET-OMat, finite-difference Hessian to precondition DFT's relaxation, 2 runs (12 atoms): 11 to 12 s each on 4 vCPUs (Intel Xeon).", "ABINIT, r²SCAN relaxation, 2 runs (12 atoms, 3 steps): 9.8 min (18 k-points) and 19 min (60 k-points) on 16 vCPUs (Intel Xeon).", "ABINIT, r²SCAN single point with band energies (12 atoms, 24 k-points, bands at 175 k-points): 7.4 min on 16 vCPUs (AMD EPYC).", "Together these used 11 vCPU-hours."]}}